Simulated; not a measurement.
{"property": "hyperfine couplings of a paramagnetic defect, as ESR and ENDOR would see them", "host": "wurtzite GaN", "formula": "GaN", "defect": "Mn on a site of Ga next to P on a site of N", "symbol": "Mn_Ga–P_N", "charge": 0, "spin_S": "2", "method": "Every coupling is calculated by DFT, and not measured, in the plane-wave PAW program VASP 6.6.1 (a patched build), with the tensors as in Szász, Hornos, Marsman and Gali (Phys. Rev. B 88, 075202). Each is under its method's name: the screened hybrid HSE06; DD-PBE0, an unscreened hybrid with a share of 1/ε∞ = 0.184 of exact exchange (with ε∞ from r²SCAN in our DFT code); the meta-GGA r²SCAN; or the GGA PBEsol. With less exact exchange a trapped carrier tends to spread further. The cell has 156 sites, on r²SCAN's lattice from our DFT code, with the Γ point alone, a cutoff of 405 eV and the PAW files Ga_d_GW, Mn_pv, N and P_GW. The starting structure and the spin came from an earlier search over sites, shapes and spins, in r²SCAN and HSE06 in our DFT code. HSE06 relaxed it at that spin, aiming at forces under 0.05 eV/Å. Each method was then made self-consistent at that one structure and spin, from HSE06's orbitals. To show the one k-point's error, which is probably smaller in the hybrids, PBEsol was also run on a 2×2×2 Monkhorst–Pack mesh. The contact term includes VASP's perturbative term for the core's polarisation at Mn and N, which VASP finds with a GGA's potential in every method. It leaves out the frozen core's polarisation at Ga and P. No zero-field splitting is given, since this method can't give one for spins on heavier atoms or on separate anions. The calculation is scalar-relativistic, with no spin–orbit coupling, and so has no g shift and no orbital term. It has no vibrations either. Nuclear spins, moments and abundances are from EasySpin's table, after Stone (IAEA INDC(NDS)-0658 and 0650).", "lab_check": "For transition-metal guests' own nuclei, the method missed its check against 28 measured couplings: HSE06's median error in a coupling's size was 39%, with 8 within 30%. DD-PBE0's was 39%, r²SCAN's 51% and PBEsol's 48%. Even the 16 d³ and d⁵ ions of V to Fe, which have little orbital moment, were all too small in size in HSE06, by 30 to 57%. The 5 d⁷ and d⁸ ions of Co, Ni and Cu, whose orbital term is left out, were all too large, by 15 to 216%. For nuclei other than transition-metal guests' own, the method passed its check against 73 measured couplings of 45 centres: HSE06's median error in a coupling's size was 7%, with 65 within 30%. DD-PBE0's was 7%, r²SCAN's 10% and PBEsol's 19%. HSE06's median error in 16 measured quadrupole couplings' sizes was 8%, and 58 of 71 centres had the point group of their source's model. Signs weren't checked, and many of the measured values were read from abstracts or from others' tables. Another 8 measured centres have no finished calculation.", "known_error": "In tests in HSE06 on a few centres, the largest coupling of the atom with the most spin changed by up to 7% in a cell twice as large (5 centres, in SiC, AlN, Si₃N₄ and HfO₂), by up to 3% with a higher cutoff and finer grids (9 centres), and by under 1% when relaxed further (10). In the first two of those tests, weaker couplings changed by up to 11% and 6%. All of those were at the Γ point. For five more centres in smaller cells of InGaZnO₄, In₂O₃ and ZnO, three of them at a mean-value point, the higher cutoff and finer grids changed none by over 4%. In narrower gaps the spin reaches further, and the errors are larger: for Se⁺ in Si, in PBEsol, 512 sites on a mesh changed the nearest Si's coupling by about 20%, and a weaker one by over a factor of two. Each PAW file was tested on a few small radicals or free ions, against all-electron X2C in PySCF in the same functional, with the coupling's operator by our own code. Each isotope below has VASP's error in a for the worst test with s-like spin, and for the worst with pure p or d spin, whose a comes from polarisation alone, where there was such a test. Those errors are percentages of the all-electron HSE06 value, and a positive one lies on the side away from zero. With p or d spin, much of r²SCAN's and PBEsol's difference from HSE06 in a is this error in the core's treatment, so b and the atoms' spins compare the functionals more fairly. The field gradients weren't tested in that way. Quadrupole couplings of B, Zn, Ga, Ge and In may be somewhat off. Searching 61 defects again, with three times the random moves, found a lower state at 7 of their 183 stable charges (4%).", "definitions": "Couplings are for H = S·A·I, with the state's whole spin S, and include the sign of the isotope's magnetic moment. The isotropic part a is the contact term. The axial part b is half of the dipolar principal value of largest size, so an axial tensor has a + 2b along its axis and a − b across it. At g = 2, 28.0 MHz splits a line by 1 mT. Vzz is the electric field gradient's principal value of largest size, and η is |Vxx − Vyy|/|Vzz|. In the methods other than HSE06, b and Vzz are from the principal values whose axes lie nearest to HSE06's. An atom's spin is the net spin, in electrons, of all the space that is nearer to it than to any other atom, so a vacancy's is shared among its neighbours. The parts by angular momentum are those within its PAW sphere, which misses much of a diffuse orbital and can take in some of a neighbour's. Places are in Å from the defect's middle. They and the axes are in the Cartesian frame of the primitive cell below. A small v is a vacancy.", "notes": ["Spin lies in the d shell of Mn. Except in high-spin d⁵ and octahedral d³, the missing orbital term can change its couplings by up to a factor of three, or even their sign."], "structure_in_HSE06": {"in_words": "One Mn lies 0.50 Å from a 4-fold site of Ga, with 3 N at 1.99 Å and 1 P at 2.24 Å. One P lies on a 4-fold site of N, with 1 Mn at 2.24 Å and 3 Ga at 2.24 Å. Those two atoms are 2.24 Å apart.", "atoms_as_element_x_y_z_spin": ["Mn 0.00 0.00 -1.12 3.92", "P 0.00 0.00 1.12 -0.19", "N -1.71 -0.99 -1.32 0.04", "N 1.72 -0.99 -1.31 0.04", "N 0.00 1.98 -1.31 0.04", "Ga 0.00 2.05 2.01 0.01", "Ga -1.78 -1.03 2.01 0.01", "Ga 1.78 -1.03 2.01 0.01", "N 0.01 0.00 -3.77 0.01"]}, "spin_on_all_atoms_by_element": {"HSE06": {"Ga": 0.09, "Mn": 3.92, "N": 0.17, "P": -0.19}, "DD-PBE0": {"Ga": 0.1, "Mn": 3.84, "N": 0.21, "P": -0.16}, "r²SCAN": {"Ga": 0.12, "Mn": 3.75, "N": 0.26, "P": -0.14}, "PBEsol": {"Ga": 0.16, "Mn": 3.54, "N": 0.38, "P": -0.08}, "PBEsol on the mesh": {"Ga": 0.17, "Mn": 3.54, "N": 0.37, "P": -0.08}}, "isotopes": {"⁵⁵Mn": {"I": "5/2", "γ/2π_MHz/T": 10.529, "Q_barn": 0.33, "natural_abundance_percent": 100.0, "tests_on_radicals": {"with pure d spin": {"all_electron_a_in_HSE06_MHz": -291, "VASP's_error_percent": {"HSE06": -9, "r²SCAN": 13, "PBEsol": 0}}}}, "³¹P": {"I": "1/2", "γ/2π_MHz/T": 17.251, "natural_abundance_percent": 100.0, "tests_on_radicals": {"with s-like spin": {"all_electron_a_in_HSE06_MHz": 1159, "VASP's_error_percent": {"HSE06": 2, "r²SCAN": -4, "PBEsol": 3}}, "with pure p spin": {"all_electron_a_in_HSE06_MHz": 131, "VASP's_error_percent": {"HSE06": 14, "r²SCAN": -21, "PBEsol": 31}}, "VASP's_error_in_b_in_HSE06_percent": -1}}, "⁶⁹Ga": {"I": "3/2", "γ/2π_MHz/T": 10.248, "Q_barn": 0.171, "natural_abundance_percent": 60.108, "tests_on_radicals": {"with s-like spin": {"all_electron_a_in_HSE06_MHz": 1783, "VASP's_error_percent": {"HSE06": -1, "r²SCAN": -3, "PBEsol": 0}}, "with pure p spin": {"all_electron_a_in_HSE06_MHz": -310, "VASP's_error_percent": {"HSE06": 22, "r²SCAN": 31, "PBEsol": 5}}, "VASP's_error_in_b_in_HSE06_percent": -2}}, "¹⁴N": {"I": "1", "γ/2π_MHz/T": 3.078, "Q_barn": 0.02044, "natural_abundance_percent": 99.632, "tests_on_radicals": {"with s-like spin": {"all_electron_a_in_HSE06_MHz": 127, "VASP's_error_percent": {"HSE06": 2, "r²SCAN": 13, "PBEsol": 5}}, "with pure p spin": {"all_electron_a_in_HSE06_MHz": 26.2, "VASP's_error_percent": {"HSE06": 6, "r²SCAN": 67, "PBEsol": 22}}, "VASP's_error_in_b_in_HSE06_percent": 3}}}, "about_the_shells": "No symmetry was imposed on the runs. The approximate point group has those of the crystal's operations that keep the nearby atoms within 0.07 Å (0.2 Å in a flexible network, if its bonds match), and the main spins and their couplings within 15%, in HSE06 or on a mesh if one was run. Spins and tensors are averaged over it, since the supercell and its k-point often have less symmetry than the defect. Where they split like nuclei by more than that, the group found is too low. A shell is the nuclei of one element that lie about as far from the defect's middle and whose principal values match within about 5% of the largest, by symmetry or by chance. Its values are their mean, and its place, neighbours and axis are those of one of them. Only the defect's own atoms, those with the most spin and the most strongly coupled are given, and none that lies nearly as close to the defect's image in the next cell. The values are for one frozen structure, whose spin can be gathered on fewer atoms than ESR finds. A real centre that hops or tunnels between like distortions shows their average, and one on another of the host's sites may differ.", "approximate_point_group": "C3v", "shells": [{"nucleus": "⁵⁵Mn", "count": 1, "role": "the defect's own and the one with the most spin in HSE06", "place_Å": "0.00 0.00 -1.12", "neighbours": "3 N at 1.99 Å and 1 P at 2.24 Å", "spin_on_each_atom": {"HSE06": 3.924, "DD-PBE0": 3.839, "r²SCAN": 3.752, "PBEsol": 3.544, "PBEsol on the mesh": 3.542}, "spin_in_its_sphere_in_HSE06": {"s": 0.028, "p": 0.055, "d": 3.74}, "isotropic_a_MHz": {"HSE06": -85.5, "DD-PBE0": -84.3, "r²SCAN": -54.5, "PBEsol": -76.8, "PBEsol on the mesh": -76.4}, "core's_part_of_a_in_HSE06_MHz": -241, "axial_b_MHz": {"HSE06": -26.9, "DD-PBE0": -27.1, "r²SCAN": -26.4, "PBEsol": -26.3, "PBEsol on the mesh": -26.2}, "principal_values_in_HSE06_MHz": [-139, -58.5, -58.5], "axis_of_b_in_HSE06": "0.00 0.00 1.00", "quadrupole_coupling_eQVzz/h_MHz": {"HSE06": 132, "DD-PBE0": 130, "r²SCAN": 130, "PBEsol": 122, "PBEsol on the mesh": 121}, "η_in_HSE06": 0.0}, {"nucleus": "³¹P", "count": 1, "role": "the defect's own", "place_Å": "0.00 0.00 1.12", "from_the_nearest_atom_with_the_most_spin_Å": 2.24, "neighbours": "1 Mn at 2.24 Å and 3 Ga at 2.24 Å", "spin_on_each_atom": {"HSE06": -0.185, "DD-PBE0": -0.158, "r²SCAN": -0.138, "PBEsol": -0.079, "PBEsol on the mesh": -0.08}, "spin_in_its_sphere_in_HSE06": {"s": -0.015, "p": -0.133, "d": 0.014}, "isotropic_a_MHz": {"HSE06": -65.9, "DD-PBE0": -57.7, "r²SCAN": -53.3, "PBEsol": -41.6, "PBEsol on the mesh": -41.3}, "axial_b_MHz": {"HSE06": -18.7, "DD-PBE0": -16.4, "r²SCAN": -14.2, "PBEsol": -11.0, "PBEsol on the mesh": -10.9}, "principal_values_in_HSE06_MHz": [-103, -47.2, -47.2], "axis_of_b_in_HSE06": "0.00 0.00 1.00"}, {"nucleus": "⁶⁹Ga", "count": 6, "place_Å": "3.21 -0.01 -0.62", "from_the_nearest_atom_with_the_most_spin_Å": 3.25, "neighbours": "4 N at 1.92 to 1.96 Å", "spin_on_each_atom": {"HSE06": 0.01, "DD-PBE0": 0.011, "r²SCAN": 0.012, "PBEsol": 0.014, "PBEsol on the mesh": 0.014}, "spin_in_its_sphere_in_HSE06": {"s": 0.003, "p": 0.005, "d": 0.003}, "isotropic_a_MHz": {"HSE06": 16.5, "DD-PBE0": 17.8, "r²SCAN": 20.3, "PBEsol": 23.0, "PBEsol on the mesh": 24.1}, "axial_b_MHz": {"HSE06": 1.03, "DD-PBE0": 1.06, "r²SCAN": 1.08, "PBEsol": 1.16, "PBEsol on the mesh": 1.13}, "principal_values_in_HSE06_MHz": [18.6, 15.9, 15.1], "axis_of_b_in_HSE06": "0.86 0.39 0.34", "quadrupole_coupling_eQVzz/h_MHz": {"HSE06": -7.59, "DD-PBE0": -7.47, "r²SCAN": -7.26, "PBEsol": -7.03, "PBEsol on the mesh": -7.03}, "η_in_HSE06": 0.72}, {"nucleus": "⁶⁹Ga", "count": 3, "place_Å": "1.78 -1.02 2.01", "from_the_nearest_atom_with_the_most_spin_Å": 3.74, "neighbours": "3 N at 1.93 to 1.94 Å and 1 P at 2.24 Å", "spin_on_each_atom": {"HSE06": 0.006, "DD-PBE0": 0.008, "r²SCAN": 0.011, "PBEsol": 0.013, "PBEsol on the mesh": 0.013}, "spin_in_its_sphere_in_HSE06": {"s": 0.003, "p": 0.007, "d": -0.001}, "isotropic_a_MHz": {"HSE06": 12.4, "DD-PBE0": 12.7, "r²SCAN": 15.4, "PBEsol": 15.1, "PBEsol on the mesh": 15.7}, "axial_b_MHz": {"HSE06": 1.15, "DD-PBE0": 1.23, "r²SCAN": 1.45, "PBEsol": 1.59, "PBEsol on the mesh": 1.56}, "principal_values_in_HSE06_MHz": [14.7, 11.3, 11.2], "axis_of_b_in_HSE06": "0.71 -0.41 0.58", "quadrupole_coupling_eQVzz/h_MHz": {"HSE06": -6.59, "DD-PBE0": -6.47, "r²SCAN": -5.99, "PBEsol": -6.24, "PBEsol on the mesh": -6.3}, "η_in_HSE06": 0.75}, {"nucleus": "⁶⁹Ga", "count": 3, "place_Å": "1.66 -0.96 -3.25", "from_the_nearest_atom_with_the_most_spin_Å": 2.86, "neighbours": "4 N at 1.93 to 1.98 Å", "spin_on_each_atom": {"HSE06": 0.003, "DD-PBE0": 0.004, "r²SCAN": 0.004, "PBEsol": 0.007, "PBEsol on the mesh": 0.007}, "spin_in_its_sphere_in_HSE06": {"s": 0.001, "p": -0.001, "d": 0.002}, "isotropic_a_MHz": {"HSE06": 6.02, "DD-PBE0": 6.69, "r²SCAN": 7.43, "PBEsol": 9.14, "PBEsol on the mesh": 9.05}, "axial_b_MHz": {"HSE06": 0.68, "DD-PBE0": 0.68, "r²SCAN": 0.63, "PBEsol": 0.72, "PBEsol on the mesh": 0.73}, "principal_values_in_HSE06_MHz": [7.38, 5.59, 5.1], "axis_of_b_in_HSE06": "-0.51 0.30 0.81", "quadrupole_coupling_eQVzz/h_MHz": {"HSE06": 8.37, "DD-PBE0": 8.21, "r²SCAN": 7.95, "PBEsol": 7.52, "PBEsol on the mesh": 7.47}, "η_in_HSE06": 0.94}, {"nucleus": "⁶⁹Ga", "count": 1, "place_Å": "0.00 0.00 -5.78", "from_the_nearest_atom_with_the_most_spin_Å": 4.65, "neighbours": "4 N at 1.94 to 2.01 Å", "spin_on_each_atom": {"HSE06": 0.002, "DD-PBE0": 0.001, "r²SCAN": 0.001, "PBEsol": 0.001, "PBEsol on the mesh": 0.001}, "spin_in_its_sphere_in_HSE06": {"s": 0.001, "p": 0.001}, "isotropic_a_MHz": {"HSE06": 4.25, "DD-PBE0": 3.9, "r²SCAN": 3.88, "PBEsol": 2.76, "PBEsol on the mesh": 3.11}, "axial_b_MHz": {"HSE06": 0.3, "DD-PBE0": 0.28, "r²SCAN": 0.28, "PBEsol": 0.2, "PBEsol on the mesh": 0.19}, "principal_values_in_HSE06_MHz": [4.86, 3.95, 3.95], "axis_of_b_in_HSE06": "0.00 0.00 1.00", "quadrupole_coupling_eQVzz/h_MHz": {"HSE06": 12.3, "DD-PBE0": 12.3, "r²SCAN": 12.2, "PBEsol": 12.0, "PBEsol on the mesh": 12.2}, "η_in_HSE06": 0.0}, {"nucleus": "¹⁴N", "count": 1, "place_Å": "0.01 0.00 -3.77", "from_the_nearest_atom_with_the_most_spin_Å": 2.65, "neighbours": "4 Ga at 1.98 to 2.01 Å", "spin_on_each_atom": {"HSE06": 0.011, "DD-PBE0": 0.011, "r²SCAN": 0.011, "PBEsol": 0.012, "PBEsol on the mesh": 0.011}, "spin_in_its_sphere_in_HSE06": {"s": 0.001, "p": 0.005}, "isotropic_a_MHz": {"HSE06": 1.09, "DD-PBE0": 0.99, "r²SCAN": 1.06, "PBEsol": 0.69, "PBEsol on the mesh": 0.74}, "core's_part_of_a_in_HSE06_MHz": -0.09, "axial_b_MHz": {"HSE06": 0.22, "DD-PBE0": 0.21, "r²SCAN": 0.21, "PBEsol": 0.17, "PBEsol on the mesh": 0.16}, "principal_values_in_HSE06_MHz": [1.53, 0.87, 0.87], "axis_of_b_in_HSE06": "0.00 0.00 1.00", "quadrupole_coupling_eQVzz/h_MHz": {"HSE06": 0.48, "DD-PBE0": 0.49, "r²SCAN": 0.48, "PBEsol": 0.48, "PBEsol on the mesh": 0.49}, "η_in_HSE06": 0.0}, {"nucleus": "¹⁴N", "count": 3, "place_Å": "1.72 -0.99 -1.31", "from_the_nearest_atom_with_the_most_spin_Å": 1.99, "neighbours": "3 Ga at 1.92 to 1.94 Å and 1 Mn at 1.99 Å", "spin_on_each_atom": {"HSE06": 0.043, "DD-PBE0": 0.054, "r²SCAN": 0.066, "PBEsol": 0.089, "PBEsol on the mesh": 0.087}, "spin_in_its_sphere_in_HSE06": {"p": 0.006}, "isotropic_a_MHz": {"HSE06": 0.42, "DD-PBE0": 0.59, "r²SCAN": 1.82, "PBEsol": 0.69, "PBEsol on the mesh": 0.76}, "core's_part_of_a_in_HSE06_MHz": -0.19, "axial_b_MHz": {"HSE06": -0.42, "DD-PBE0": -0.38, "r²SCAN": -0.37, "PBEsol": -0.3, "PBEsol on the mesh": -0.27}, "principal_values_in_HSE06_MHz": [1.09, 0.59, -0.43], "axis_of_b_in_HSE06": "-0.40 0.23 0.88", "quadrupole_coupling_eQVzz/h_MHz": {"HSE06": -1.18, "DD-PBE0": -1.15, "r²SCAN": -1.12, "PBEsol": -1.05, "PBEsol on the mesh": -1.05}, "η_in_HSE06": 0.34}], "agreement_between_methods": {"about": "Each is against HSE06. The overlap is 1 − Σ|s − s′|/Σ(|s| + |s′|) over all atoms, and is 1 where their spins are the same. The counts and the mean are over the shells above that have a principal value of 5 MHz or more in HSE06, and the mean is of the changes' sizes, in the principal value whose axis lies nearest to that of HSE06's largest.", "DD-PBE0": {"overlap_of_the_atoms'_spins": 0.98, "shells_with_the_same_sign_of_a": "5 of 5", "same_strongest_shell": true, "mean_change_in_the_largest_principal_value_percent": 6}, "r²SCAN": {"overlap_of_the_atoms'_spins": 0.96, "shells_with_the_same_sign_of_a": "5 of 5", "same_strongest_shell": true, "mean_change_in_the_largest_principal_value_percent": 21}, "PBEsol": {"overlap_of_the_atoms'_spins": 0.91, "shells_with_the_same_sign_of_a": "5 of 5", "same_strongest_shell": true, "mean_change_in_the_largest_principal_value_percent": 30}}, "host_crystal": {"space_group": "P6_3mc", "primitive_cell_Å": ["3.1839 0.0000 0.0000", "-1.5920 2.7574 0.0000", "0.0000 0.0000 5.1846"], "supercell_matrix": [[3, -1, 1], [-2, -3, 2], [1, -2, -2]], "nearest_image_Å": 12.6}, "run_times": ["a rough start in PBEsol or PBEsol+U, an HSE06 relaxation, and the couplings in HSE06 and then in the three other methods, and in PBEsol on a mesh, in VASP (156 atoms): 7,817 s on 32 vCPUs (Intel Xeon)."]}